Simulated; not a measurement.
{"formula": "Ca3Au2Ga7", "space_group": "R-3m", "property": "orbital make-up of the electronic states", "method": {"name": "r²SCAN, with Löwdin's projections of the states", "program": "our DFT code", "known_error": "In our tests on 61 crystals, our DFT code and VASP agreed within 0.05 eV on a centre and 1 point on a share nine times in ten, but another choice of orbitals often changes a share by 10 to 60% of itself, and typically moves a centre by 0.1 eV, or by 0.3 for an early metal's d and 0.7 for a metal's p."}, "notes": ["Our DFT code projects the states on free atoms' orbitals, made orthogonal by Löwdin's method, and our own script averages over energy, so counts and shares are approximate.", "A shell's centre is the mean energy of the middle 80% of its filled states, over all its element's atoms, and its marks are the means around their 10% and 90% points. Its count includes its share of the bonds, so a formally empty shell has one too.", "Energies are from the Fermi level, and states are counted down to −12 eV, or −17 for Ga 4s and Ga 4p. A shell may have gaps between its marks, so its centre is a mean and needn't be a level. Weight in a distant band can pull a mark far out, and the centre too.", "Densities of states are of both spins, and are converged to about 5%, except beside narrow peaks and in dips. Those at the Fermi level are averaged over about 0.1 eV, so beside a steep edge they take in its tail.", "The rest of the states lies in shells that aren't named, such as most elements' outer s, or in no orbital, as between the atoms. Most metals' empty p shells aren't projected on, so their neighbours' counts and shares take in part of that weight.", "The empty d shell of Ca is projected on for the shares, and not for the counts.", "The d shell of Ca is wide enough to take in part of the neighbours' states, so its weight at the Fermi level can be too high.", "These states are calculated without spin–orbit coupling, which would split Au 5d."], "structure": {"cell": {"a": 5.558, "c": 26.436}, "sites": [["Ca", "3a", 0, 0, 0], ["Ca", "6c", 0, 0, 0.1433], ["Au", "6c", 0, 0, 0.338], ["Ga", "3b", 0, 0, 0.5], ["Ga", "18h", 0.1607, 0.8393, 0.2504]], "relaxed_in": "r²SCAN", "starting_structure": "a calculated one from the Alexandria database"}, "values": {"filled_shells": {"Au 5d": {"electrons_per_atom": 9.6, "centre_eV": -5.21, "lower_mark_eV": -6.5, "upper_mark_eV": -3.7}, "Ga 4s": {"electrons_per_atom": 1.2, "centre_eV": -6.36, "lower_mark_eV": -9.9, "upper_mark_eV": -1.7}, "Ga 4p": {"electrons_per_atom": 2.5, "centre_eV": -3.35, "lower_mark_eV": -8.2, "upper_mark_eV": -0.6}}, "states_at_the_fermi_level_per_eV_per_atom": 0.35, "mean_states_per_eV_per_atom_in_ranges_from_the_fermi_level": {"−1.5 to 0 eV": 0.39, "−0.3 to 0 eV": 0.34, "0 to 0.3 eV": 0.33, "0 to 1.5 eV": 0.3}, "shares_at_the_fermi_level_percent": {"Ga 4p": 53, "Ca 3d": 26, "Ga 4s": 10, "Au 5d": 4, "the rest": 7}, "states_at_the_fermi_level_per_eV_per_atom_of_its_element": {"Ca 3d": 0.36, "Au 5d": 0.077, "Ga 4s": 0.062, "Ga 4p": 0.31}}, "ground_state": {"method": "r²SCAN", "program": "our DFT code", "energy_above_hull_meV_per_atom": 106, "magnetic_order": "none"}, "notes_on_the_results": {"notes": ["Within 1.5 eV of the Fermi level the density of states, per eV and atom and averaged over about 0.1 eV, is highest (0.44) at −0.50 eV. It stays above half of that from −2.83 to +0.93 eV, which reaches beyond those 1.5 eV. Within 1.5 eV of the Fermi level it is lowest (0.22) at +0.95 eV."]}, "run_times": {"this_property": ["Our DFT code, r²SCAN single point with density of states, 2 runs (12 atoms, 8×8×8 k-mesh, 14×14×14 k-mesh for the density of states): 23 to 42 s each on 16 vCPUs.", "Of these, the runs added for the analysis of the shells (methods run: r²SCAN) used 6.1 vCPU-minutes.", "Of these, the runs added for the analysis of the Fermi level (methods run: r²SCAN) used 11 vCPU-minutes.", "A calculation may also rest on runs that weren't added for it."]}}